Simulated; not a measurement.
{"formula": "La2GaN3", "space_group": "C2/c", "property": "electric field gradients and quadrupole couplings", "method": {"name": "r²SCAN", "program": "dft", "known_error": "In our tests on 74 crystals, 83 quadrupole couplings of various elements lay typically 10% from the measured ones, and within 25% four times in five, though small ones can be far off."}, "notes": ["The gradients are for atoms at rest. Vzz is the tensor's principal value of largest size. A coupling is the size of eQVzz/h, for the isotope's tabulated quadrupole moment Q (Stone, IAEA, INDC(NDS)-0833, 2021). A site's number counts its element's sites in the structure's order.", "The remaining notes are on the crystal's structure and ground state.", "The gap in r²SCAN is typically 20 to 30% too narrow, by our tests."], "values": {"sites": {"La1": {"Vzz_1e21_V_per_m2": -14.0, "asymmetry": 0.78, "isotope": "139La", "quadrupole_coupling_size_MHz": 69.6, "highest_NQR_line_MHz": 14.0}, "La2": {"Vzz_1e21_V_per_m2": -14.7, "asymmetry": 0.2, "isotope": "139La", "quadrupole_coupling_size_MHz": 73.1, "highest_NQR_line_MHz": 15.6}, "Ga": {"Vzz_1e21_V_per_m2": 2.47, "asymmetry": 0.57, "Vzz_axis": "at 53° to its shortest bond (to N)", "isotope": "69Ga", "quadrupole_coupling_size_MHz": 10.2, "highest_NQR_line_MHz": 5.37}, "N1": {"Vzz_1e21_V_per_m2": -3.58, "asymmetry": 0.2, "isotope": "14N", "quadrupole_coupling_size_MHz": 1.77, "highest_NQR_line_MHz": 1.42}, "N2": {"Vzz_1e21_V_per_m2": 2.98, "asymmetry": 0.37, "isotope": "14N", "quadrupole_coupling_size_MHz": 1.47, "highest_NQR_line_MHz": 1.24}, "N3": {"Vzz_1e21_V_per_m2": 2.94, "asymmetry": 0.31, "isotope": "14N", "quadrupole_coupling_size_MHz": 1.45, "highest_NQR_line_MHz": 1.2}, "N4": {"Vzz_1e21_V_per_m2": -2.53, "asymmetry": 0.66, "isotope": "14N", "quadrupole_coupling_size_MHz": 1.25, "highest_NQR_line_MHz": 1.14}}}, "structure": {"cell": {"a": 5.714, "b": 10.932, "c": 11.993, "beta": 93.49}, "sites": [["La", "8f", 0.2392, 0.1053, 0.4251], ["La", "8f", 0.2395, 0.2068, 0.8491], ["Ga", "8f", 0.2309, 0.4985, 0.3373], ["N", "4e", 0, 0.5983, 0.25], ["N", "4e", 0, 0.9926, 0.25], ["N", "8f", 0.1741, 0.3229, 0.3703], ["N", "8f", 0.2178, 0.1005, 0.0286]], "relaxed_in": "r²SCAN", "starting_structure": "a calculated one from the Materials Project"}, "ground_state": {"method": "r²SCAN", "program": "dft", "energy_above_hull_meV_per_atom": 0, "magnetic_order": "none"}, "notes_on_the_results": {"notes": ["By Löwdin's projections, Ga's p orbital along the axis of Vzz holds 0.55 electrons, and the two across it 0.56 each on average. These counts move charge from anions to cations, so they compare only between sites with like neighbours, and to about 0.03 electron. So small an imbalance says little about the gradient."]}, "run_times": {"this_property": ["r²SCAN single point with electric field gradients (24 atoms, 120 k-points): 10 s on 16 vCPUs (AMD EPYC).", "r²SCAN single point (24 atoms, 120 k-points): 12 s on 16 vCPUs (AMD EPYC).", "Together these used 5.9 vCPU-minutes."]}}